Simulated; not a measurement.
{"formula": "Rb2HPO3", "space_group": "Pnma", "property": "electric field gradients and quadrupole couplings", "method": {"name": "r²SCAN", "program": "dft", "known_error": "In our tests on 74 crystals, 83 quadrupole couplings of various elements lay typically 10% from the measured ones, and within 25% four times in five, though small ones can be far off."}, "notes": ["The gradients are for atoms at rest. Vzz is the tensor's principal value of largest size. A coupling is the size of eQVzz/h, for the isotope's tabulated quadrupole moment Q (Stone, IAEA, INDC(NDS)-0833, 2021). A site's number counts its element's sites in the structure's order.", "Our tests had no ²H. Where water or a CH₃, NH₃ or NH₄ group turns, a measured coupling is an average, and can be far smaller.", "The remaining notes are on the crystal's structure and ground state.", "The gap in r²SCAN is typically 20 to 30% too narrow, by our tests."], "values": {"sites": {"Rb1": {"Vzz_1e21_V_per_m2": -5.13, "asymmetry": 0.17, "Vzz_axis": "at 48° to its shortest bond (to O)", "isotope": "87Rb", "quadrupole_coupling_size_MHz": 16.6, "highest_NQR_line_MHz": 8.32}, "Rb2": {"Vzz_1e21_V_per_m2": 4.49, "asymmetry": 0.03, "Vzz_axis": "at 12° to the line to its nearest atom, an H", "isotope": "87Rb", "quadrupole_coupling_size_MHz": 14.5, "highest_NQR_line_MHz": 7.25}, "H": {"Vzz_1e21_V_per_m2": 1.58, "asymmetry": 0.02, "isotope": "2H", "quadrupole_coupling_size_MHz": 0.109, "highest_NQR_line_MHz": 0.083}, "P": {"Vzz_1e21_V_per_m2": 2.86, "asymmetry": 0.1}, "O1": {"Vzz_1e21_V_per_m2": 6.8, "asymmetry": 0.27, "isotope": "17O", "quadrupole_coupling_size_MHz": 4.21, "highest_NQR_line_MHz": 1.25}, "O2": {"Vzz_1e21_V_per_m2": 6.65, "asymmetry": 0.26, "isotope": "17O", "quadrupole_coupling_size_MHz": 4.12, "highest_NQR_line_MHz": 1.22}}}, "structure": {"cell": {"a": 7.779, "b": 6.161, "c": 10.543}, "sites": [["Rb", "4c", 0.0122, 0.25, 0.2248], ["Rb", "4c", 0.1634, 0.25, 0.5794], ["H", "4c", 0.0437, 0.25, 0.9414], ["P", "4c", 0.2261, 0.25, 0.9187], ["O", "4c", 0.3082, 0.25, 0.05], ["O", "8d", 0.2391, 0.5433, 0.3442]], "relaxed_in": "r²SCAN", "starting_structure": "a guess, made by putting other elements into another crystal's structure, and relaxing or resizing it with learned potentials"}, "ground_state": {"method": "r²SCAN", "program": "dft", "energy_above_hull_meV_per_atom": 0, "magnetic_order": "none"}, "run_times": {"this_property": ["r²SCAN single point with electric field gradients (28 atoms, 72 k-points): 6 s on 16 vCPUs (AMD EPYC)."]}}